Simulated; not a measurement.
{"formula": "MnCo4Sn6", "space_group": "Cm", "property": "electric field gradients and quadrupole couplings", "method": {"name": "r²SCAN", "program": "dft", "known_error": "In our tests on 74 crystals, none a known magnet or with a U, 83 quadrupole couplings lay typically 10% from the measured ones, but small ones can be far off, and in four salts with nearly degenerate d orbitals Fe's Mössbauer splittings were mostly 1.6 to 3 times too large."}, "notes": ["The gradients are for atoms at rest. Vzz is the tensor's principal value of largest size. A coupling is the size of eQVzz/h, for the isotope's tabulated quadrupole moment Q (Stone, IAEA, INDC(NDS)-0833, 2021). A site's number counts its element's sites in the structure's order.", "Spin–orbit coupling is left out, which can move the gradients at and beside Sn. In our tests it moved some heavy elements' by next to nothing, and Bi's in Bi₂Se₃ by over half.", "The gradients are those of the magnetic state, whose order, uneven filling of the orbitals or slight distortion can give a site a gradient or an asymmetry that the structure's symmetry forbids. Where it makes a site's atoms differ, the largest is given. An NQR line leaves out the hyperfine field of that order, which would split it.", "The remaining notes are on the crystal's structure and ground state.", "r²SCAN puts the magnetic metals Cr, Fe and Co too low in energy beside many of their compounds, so one that has been made can seem unstable, most of all where that element is among its competing phases. r²SCAN puts grey tin, the reference for Sn, about 0.1 eV per atom too far below white tin, the metal (against the real difference in Mehl et al., arXiv:2010.07168). So a metal's formation energy can be about 0.1 eV too high for each Sn atom, as our fit to measured intermetallics also finds, with a wide scatter. That changes its energy above the hull only where elemental Sn is a competing phase.", "r²SCAN can give a metal moments that are too large, or that the real one lacks, and can choose the wrong order."], "caution": "Some of these results are doubtful; see the notes after them.", "values": {"sites": {"Mn": {"Vzz_1e21_V_per_m2": 3.28, "asymmetry": 0.24, "isotope": "55Mn", "quadrupole_coupling_size_MHz": 26.2, "highest_NQR_line_MHz": 7.76}, "Co1": {"Vzz_1e21_V_per_m2": -1.84, "asymmetry": 0.35, "Vzz_axis": "along a", "isotope": "59Co", "quadrupole_coupling_size_MHz": 18.7, "highest_NQR_line_MHz": 3.96}, "Co2": {"Vzz_1e21_V_per_m2": -1.57, "asymmetry": 0.75, "Vzz_axis": "along a", "isotope": "59Co", "quadrupole_coupling_size_MHz": 15.9, "highest_NQR_line_MHz": 3.21}, "Co3": {"Vzz_1e21_V_per_m2": -1.44, "asymmetry": 0.72, "Vzz_axis": "at 44° to its shortest bond (to Sn)", "isotope": "59Co", "quadrupole_coupling_size_MHz": 14.7, "highest_NQR_line_MHz": 2.97}, "Sn1": {"Vzz_1e21_V_per_m2": -25.2, "asymmetry": 0.05}, "Sn2": {"Vzz_1e21_V_per_m2": -23.6, "asymmetry": 0.06}, "Sn3": {"Vzz_1e21_V_per_m2": -24.7, "asymmetry": 0.95}, "Sn4": {"Vzz_1e21_V_per_m2": -24.8, "asymmetry": 0.12}}}, "structure": {"cell": {"a": 9.311, "b": 9.24, "c": 6.584, "beta": 134.96}, "sites": [["Mn", "2a", 0, 0, 0], ["Co", "2a", 0.2175, 0, 0.854], ["Co", "2a", 0.558, 0, 0.845], ["Co", "4b", 0.0366, 0.3264, 0.1372], ["Sn", "2a", 0.5206, 0, 0.433], ["Sn", "2a", 0.8451, 0, 0.4244], ["Sn", "4b", 0.2176, 0.2544, 0.9938], ["Sn", "4b", 0.2456, 0.1656, 0.5608]], "relaxed_in": "r²SCAN", "starting_structure": "a calculated one from the Alexandria database"}, "ground_state": {"method": "r²SCAN", "program": "dft", "energy_above_hull_meV_per_atom": 124, "magnetic_order": "antiferromagnetic", "kind_of_order_is_decided_in_this_method": false}, "notes_on_the_results": {"notes": ["By Löwdin's projections, Co1's d orbitals hold 8.11 electrons, and dxy + dx²−y² − (dxz + dyz)/2 − dz² is −0.08, with z along the axis of Vzz; Co2's d orbitals hold 8.12 electrons, and dxy + dx²−y² − (dxz + dyz)/2 − dz² is −0.10, with z along the axis of Vzz; Co3's d orbitals hold 8.11 electrons, and dxy + dx²−y² − (dxz + dyz)/2 − dz² is −0.06, with z along the axis of Vzz. These counts move charge from anions to cations, so they compare only between sites with like neighbours, and to about 0.03 electron. A positive imbalance makes Vzz more positive, but uneven p orbitals, which aren't counted, often outweigh it.", "At Mn, Sn1, Sn2, Sn3 and Sn4, a coarser mesh of k-points may change the gradient by up to a quarter, or by 0.04 × 10²¹ V/m² where it is small.", "Where the asymmetry is near 1, Vzz's sign and axis say little.", "The remaining notes are on the crystal's structure and ground state.", "The magnetic order is undecided, since the lowest states are too close to rank with confidence."]}, "run_times": {"this_property": ["r²SCAN single point with electric field gradients, 2 runs (22 atoms, spin-polarised): 3.4 min (216 k-points) and 5.9 min (480 k-points) on 16 vCPUs (AMD EPYC).", "r²SCAN single point (22 atoms, 216 k-points, spin-polarised): 3.9 min on 16 vCPUs (AMD EPYC).", "Together these used 3.5 vCPU-hours."]}}